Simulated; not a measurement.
{"formula": "MgIn2S4", "space_group": "P-1", "property": "relaxed structure and formation energy", "method": {"name": "r²SCAN+rVV10", "program": "dft", "known_error": "On layered crystals in our tests, it missed measured formation enthalpies by 0.08 eV per atom and volumes by 1.9% on average. Its competing phases and elements may have used any of our builds. Put on one zero, their energies agreed within 0.13 meV per atom in nine of ten, but about one magnetic run in fifty ended in another state."}, "notes": ["A learned potential took the relaxation's first steps, and DFT finished it. No distortion of lower symmetry was looked for, except any that an order of spins or orbitals brings, so the crystal may be unstable against one.", "The hull is built from a list of measured and predicted phases of these elements, in the same method. Most of those were relaxed by a learned potential and then loosely by DFT, which in a few left the potential's cell as it was.", "A label such as Mg1 counts that element's sites, in the structure's order.", "The formation energy is relative to hcp Mg, fcc In and orthorhombic S₈.", "The relaxed crystal is itself among the listed phases, one from the Materials Project.", "The gap in r²SCAN+rVV10 is typically 20 to 30% too narrow, by our tests."], "structure": {"cell": {"a": 6.77, "b": 7.818, "c": 12.769, "alpha": 81.12, "beta": 84.92, "gamma": 89.97}, "sites": [["Mg", "2i", 0.1328, 0.1996, 0.1997], ["Mg", "2i", 0.2493, 0.3747, 0.4985], ["In", "2i", 0.1392, 0.6997, 0.2011], ["In", "2i", 0.2401, 0.8755, 0.5002], ["In", "2i", 0.3699, 0.046, 0.8014], ["In", "2i", 0.3697, 0.5554, 0.7974], ["S", "2i", 0.0988, 0.6478, 0.3945], ["S", "2i", 0.105, 0.154, 0.3918], ["S", "2i", 0.1837, 0.7798, 0.879], ["S", "2i", 0.1865, 0.2815, 0.8785], ["S", "2i", 0.3103, 0.9723, 0.1202], ["S", "2i", 0.3121, 0.467, 0.1217], ["S", "2i", 0.3986, 0.5981, 0.6036], ["S", "2i", 0.4009, 0.1008, 0.6062]], "relaxed_in": "r²SCAN+rVV10", "before_relaxation": {"source": "a calculated one from the Alexandria database", "space_group": "P-1", "cell": {"a": 6.847, "b": 7.895, "c": 13.364, "alpha": 81.38, "beta": 85.04, "gamma": 89.96}, "sites": [["Mg", "2i", 0.1316, 0.1966, 0.2113], ["Mg", "2i", 0.2491, 0.3742, 0.4983], ["In", "2i", 0.1381, 0.6966, 0.2126], ["In", "2i", 0.2399, 0.8754, 0.5002], ["In", "2i", 0.3714, 0.0488, 0.79], ["In", "2i", 0.3712, 0.5583, 0.7859], ["S", "2i", 0.0975, 0.6458, 0.3992], ["S", "2i", 0.1047, 0.1536, 0.3964], ["S", "2i", 0.1852, 0.7831, 0.8651], ["S", "2i", 0.1878, 0.2849, 0.865], ["S", "2i", 0.3087, 0.9689, 0.134], ["S", "2i", 0.3107, 0.4634, 0.1354], ["S", "2i", 0.3998, 0.5984, 0.5989], ["S", "2i", 0.4012, 0.1025, 0.6017]]}}, "values": {"formation_energy_eV_per_atom": -1.032, "energy_above_hull_meV_per_atom": 24, "cohesive_energy_eV_per_atom": 3.81, "band_gap_eV": 2.13, "gap_is_direct": false, "least_direct_gap_eV": 2.24, "density_g_per_cm3": 3.82, "volume_Å3_per_atom": 23.75, "magnetic_order": "none", "dimensions_of_bonding": 2, "is_polar": false, "nearest_neighbours_Å": {"Mg–S": 2.41, "In–S": 2.43}, "neighbours": {"Mg1": "4 S (1 at 2.41, 2 at 2.44 and 1 at 2.45 Å) [MgS₄ tetrahedron, angles 105 to 115°]", "Mg2": "6 S at 2.59 to 2.62 Å [MgS₆ octahedron, angles 82 to 97°]", "In1, In3 and In4": "4 S at 2.43 to 2.51 Å [InS₄ tetrahedron, angles 103 to 115°]", "In2": "6 S at 2.60 to 2.67 Å [InS₆ octahedron, angles 81 to 98°]", "S1 and S7": "2 In at 2.43 to 2.64 Å and 2 Mg at 2.59 to 2.62 Å", "S2": "2 Mg at 2.41 and 2.60 Å and 2 In at 2.60 Å", "S3, S5 and S6": "1 Mg at 2.44 to 2.45 Å and 2 In at 2.46 to 2.47 Å", "S4": "3 In (2 at 2.50 and 1 at 2.51 Å)", "S8": "3 In (1 at 2.45 and 2 at 2.67 Å) and 1 Mg at 2.62 Å"}, "shortest_distances_of_other_pairs_Å": {"In–In": 3.79, "Mg–In": 3.85, "Mg–Mg": 3.9}, "lowest_mixture_of_other_formulas": [{"formula": "Mg9In26S48", "space_group": "Cm", "share_of_atoms": 0.912, "formation_energy_eV_per_atom": -0.983, "structure_is_from": "the Materials Project"}, {"formula": "MgS", "space_group": "Fm-3m", "share_of_atoms": 0.088, "formation_energy_eV_per_atom": -1.699, "structure_is_from": "the Materials Project"}], "energy_above_that_mixture_meV_per_atom": 14}, "measured": ["Measured on MgIn2S4 (spinel, Fd-3m): density 4.132 g/cm³ (X-ray density).", "Measured on MgIn2S4 (Fd-3m): volume 21.80 Å³/atom (diffraction)."], "notes_on_the_results": {"notes": ["Through its 4 S, Mg1 shares corners with 1 Mg (Mg–S–Mg 122°) and 8 In. Through its 6 S, Mg2 shares edges with 2 Mg and 4 In, and corners with 1 Mg (Mg–S–Mg 122°) and 5 In. Through their 4 S, In1 and In4 each share corners with 4 Mg and 5 In (In–S–In 103 to 119°). Through its 6 S, In2 shares edges with 4 Mg and 2 In, and corners with 2 Mg and 4 In (In–S–In 119 to 120°). Through its 4 S, In3 shares corners with 3 Mg and 6 In (In–S–In 103 to 120°).", "The strongest bonds, judged by their lengths, form layers, and the shortest contact between those is S–S at 3.77 Å.", "The crystal lies 24 meV per atom above another structure of this formula, one from the Materials Project in space group Fd-3m. That structure has a formation energy of −1.055 eV per atom and 22.2 Å³ per atom, and is listed with 14 atoms in its primitive cell. On its own mesh of k-points, that structure's gap is 2.2 eV in r²SCAN+rVV10. The Materials Project or the COD lists a sample in that space group.", "No moments survive from a start with parallel spins.", "The band gap is indirect, from a point near k = (0.43, 0, 0.33) to Γ. The least direct gap lies at Γ. Here k is in the reciprocal axes of the conventional cell."]}, "run_times": {"relaxation_and_ground_state": ["The learned potential PET-MAD, first guess at the structure, which DFT may not use (28 atoms): 10 s on 4 vCPUs (AMD EPYC).", "r²SCAN+rVV10 single point (28 atoms, 18 k-points, spin-polarised): 16 s on 16 vCPUs (AMD EPYC).", "r²SCAN+rVV10 relaxation, 2 runs (28 atoms): 22 s (18 k-points, 7 steps) and 22 s (60 k-points, 2 steps) on 16 vCPUs (AMD EPYC).", "r²SCAN+rVV10 single point with band energies, 3 runs (28 atoms, 18 k-points): from 13 s (bands at 15 k-points) to 25 s (bands at 95 k-points) on 16 vCPUs (AMD EPYC), summing to 59 s.", "Together these used 32 vCPU-minutes."]}}